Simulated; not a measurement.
{"formula": "ScMgNiCu", "space_group": "F-43m", "property": "Bader charges", "method": {"name": "r²SCAN, with Bader's analysis of the density", "program": "our DFT code", "known_error": "In our tests on over 100 crystals, our DFT code's and VASP's mean charges of an element differed by 0.01 e in the median, and by about 0.3 e at most, in perchlorates, where our DFT code's match a calculation with all the electrons."}, "notes": ["A Bader charge is not an oxidation state: in a salt it's usually smaller, and in an alloy it also counts how the atoms share the space.", "Our own script averages the atoms' charges, and gives any maximum of the density on a bond between two like atoms of a non-metal or metalloid to those atoms.", "Electrons between the atoms, as in an electride, count as an atom's unless the density has a maximum there."], "values": {"mean_charges_e": {"Sc": 1.5, "Mg": 1.54, "Ni": -1.62, "Cu": -1.42}, "mean_basin_volumes_Å3": {"Sc": 11.0, "Mg": 5.7, "Ni": 22.8, "Cu": 21.8}}, "structure": {"cell": {"a": 6.258}, "sites": [["Sc", "4a", 0, 0, 0], ["Mg", "4b", 0.5, 0.5, 0.5], ["Ni", "4c", 0.25, 0.25, 0.25], ["Cu", "4d", 0.75, 0.75, 0.75]], "relaxed_in": "r²SCAN", "starting_structure": "a calculated one from the Alexandria database"}, "ground_state": {"method": "r²SCAN", "program": "our DFT code", "energy_above_hull_meV_per_atom": 60, "magnetic_order": "none"}, "run_times": {"this_property": ["Our DFT code, r²SCAN single point with Bader charges (4 atoms, 15×15×15 k-mesh): 17 s on 4 vCPUs (AMD EPYC)."]}}